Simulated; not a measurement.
{"formula": "Sn5TeSe4", "space_group": "I4", "property": "refractive index and optical absorption", "method": {"name": "r²SCAN with spin–orbit coupling, by independent particles, with the shift that would give HSE06's gap without the coupling, and without excitons, local fields or phonons", "program": "dft", "known_error": "In our tests it missed 15 measured gaps of compounds of Tl, Pb or Bi by 0.4 eV on average, mostly too low, and eight refractive indices were 4% too high."}, "notes": ["Each transition is smeared by 0.1 eV, which limits how well an onset is placed.", "The remaining notes are on the crystal's structure and ground state.", "The ground state's two gaps alone don't show whether spin–orbit coupling has inverted the bands.", "With spin–orbit coupling a gap in r²SCAN+rVV10 is usually too narrow, unless the bands are inverted, so it needn't be nearer the real one than the gap without."], "caution": "Some of these results are doubtful; see the notes after them.", "structure": {"cell": {"a": 9.589, "c": 6.144}, "sites": [["Sn", "2a", 0, 0, 0], ["Sn", "8c", 0.1083, 0.3071, 0.5275], ["Te", "2a", 0, 0, 0.489], ["Se", "8c", 0.1074, 0.2948, 0.9859]], "relaxed_in": "r²SCAN+rVV10", "starting_structure": "a calculated one from the Alexandria database"}, "values": {"refractive_index_at_long_wavelengths": 6.02, "electronic_permittivity": 36.3, "refractive_index_at_589_nm": 4.89, "refractive_index_at_589_nm_by_polarisation": {"across c": 5.18, "along c": 4.27}, "birefringence_at_long_wavelengths": 0.777, "birefringence_at_589_nm": 0.908, "abbe_number": null, "onset_of_direct_absorption_at_1_per_μm_eV": 0.4, "onset_above_band_gap_eV": 0.04, "onset_of_direct_absorption_at_10_per_μm_eV": 0.78, "direct_absorption_at_589_nm_per_μm": 82, "efficiency_of_an_ideal_solar_cell_0.5_μm_thick_by_direct_absorption_percent": 7.8}, "ground_state": {"method": "r²SCAN+rVV10", "program": "dft", "energy_above_hull_meV_per_atom": 44, "magnetic_order": "none"}, "notes_on_the_results": {"notes": ["Every transition is moved up by 0.08 eV, which without the coupling would make the least direct gap 0.57 eV, as in HSE06. The coupling narrows r²SCAN's least direct gap by 0.17 eV, to 0.32 eV, which the shift makes 0.40 eV. It narrows r²SCAN's band gap by 0.17 eV, and the same change turns the 0.53 eV in HSE06 into 0.36 eV.", "Up to 7 eV, the mean ε₂, smoothed by 0.1 eV, has a peak of 38 at 2.1 eV.", "Light of 589 nm lies above the direct gap, so the index there is the real part of a complex one, which we haven't tested and which can change fast with the wavelength. The mean index doesn't rise from 656 nm to 486, where it is 5.34 and 3.47, so it has no Abbe number.", "Sunlight (AM1.5G) offers 67.4 mA/cm² above the band gap of 0.36 eV, of which a film 500 nm thick on a mirror, with no reflection at its front, absorbs 66.9. With only the radiative loss of a perfect absorber with that gap, a film's efficiency would be 7.8%.", "Without the coupling, by the same functional and shift, absorption would reach 1 per μm at 0.57 eV, which is 0.04 eV above its band gap of 0.53 eV; at 589 nm the absorption would be 81 per μm and the index 4.93; a film's efficiency would be 16.0%.", "The coupling could be strong enough here to have inverted the bands, which this crystal's symmetry wouldn't show. If it has, this isn't an ordinary insulator's spectrum.", "The onsets share the error of HSE06's gap. In our tests on 27 semiconductors to which it gave under 1 eV, HSE06 missed the measured gap by 0.2 eV on average.", "The remaining notes are on the crystal's structure and ground state.", "In r²SCAN+rVV10, a gap as narrow as this crystal's is often half the real one, or less."]}, "run_times": {"this_property": ["r²SCAN single point, 2 runs (10 atoms): 6 s (32 k-points) and 14 s (160 k-points) on 4 vCPUs (AMD EPYC).", "r²SCAN single point with band energies, 2 runs (10 atoms, 96 k-points): 19 s (bands at 15 k-points) and 28 s (bands at 61 k-points) on 4 vCPUs (AMD EPYC).", "r²SCAN single point with band energies, 3 runs (10 atoms, 96 k-points): from 12 s (bands at 66 k-points) to 15 s (bands at 90 k-points) on 16 vCPUs (AMD EPYC), summing to 42 s.", "HSE06 single point with band energies (10 atoms, 81 k-points, bands at 5 k-points): 45 s on 16 vCPUs (AMD EPYC).", "r²SCAN+SOC single point with band energies (10 atoms, 48 k-points, with a search for the band edges over many further k-points): 50 s on 16 vCPUs (AMD EPYC).", "r²SCAN+SOC ground state and band symmetries (10 atoms, 4×4×4 k-mesh): 65 s on 16 vCPUs (AMD EPYC).", "r²SCAN+SOC single point with independent-particle optics (10 atoms, 5×5×5 k-mesh, 15×15×15 k-mesh for the optics, 252 bands): 12 min on 16 vCPUs (AMD EPYC).", "r²SCAN single point with independent-particle optics (10 atoms, 5×5×5 k-mesh, 15×15×15 k-mesh for the optics, 126 bands): 1.7 min on 16 vCPUs (AMD EPYC).", "r²SCAN single point with independent-particle optics (10 atoms, 108 k-points, 54-point k-mesh for the optics, 126 bands, k·p interpolation between the k-points): 59 s on 4 vCPUs (AMD EPYC).", "Together these used 4.8 vCPU-hours."]}}